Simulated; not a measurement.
{"formula": "Mg3Pt12Bi", "space_group": "P4/mmm", "property": "relaxed structure and formation energy", "method": {"name": "r²SCAN", "program": "dft", "known_error": "On alloys and other crystals with few anions or none in our tests, it missed measured formation enthalpies by 0.05 eV per atom and volumes by 1.5% on average. Its competing phases and elements may have used any of our builds. Put on one zero, their energies agreed within 0.13 meV per atom in nine of ten, but about one magnetic run in fifty ended in another state."}, "notes": ["A learned potential took the relaxation's first steps, and DFT finished it. No distortion of lower symmetry was looked for, except any that an order of spins or orbitals brings, so the crystal may be unstable against one.", "The values with spin–orbit coupling rest on a further run, with no atom moved. All the others leave it out. In our tests on four compounds of Pb, formation energies lay 0.12 eV per atom below measured enthalpies on average without the coupling, and 0.03 below with it.", "The hull is built from a list of measured and predicted phases of these elements, in the same method. Most of those were relaxed by a learned potential and then loosely by DFT, which in a few left the potential's cell as it was.", "In our tests the cohesive energies of 22 transition metals missed by 0.4 eV per atom on average, and a compound carries its elements' errors in proportion.", "Without spin–orbit coupling, which lowers free atoms of Tl, Pb, Bi and Po, the cohesive energy is too high.", "The states at the Fermi level are averaged over about 0.1 eV.", "A label such as Mg1 counts that element's sites, in the structure's order.", "The formation energy is relative to hcp Mg, fcc Pt and rhombohedral Bi.", "Our list of phases has no other structure of this formula, so none was compared."], "values": {"formation_energy_eV_per_atom": -0.488, "energy_above_hull_meV_per_atom": 24, "cohesive_energy_eV_per_atom": 5.21, "band_gap_eV": 0.0, "states_at_fermi_level_per_eV_per_atom": 0.74, "unenhanced_sommerfeld_coefficient_mJ_per_K2_per_mol_of_atoms": 1.75, "density_g_per_cm3": 17.28, "volume_Å3_per_atom": 15.75, "magnetic_order": "none", "formation_energy_with_spin_orbit_eV_per_atom": -0.437, "band_gap_with_spin_orbit_eV": 0.0, "states_at_fermi_level_with_spin_orbit_per_eV_per_atom": 0.77, "dimensions_of_bonding": 3, "is_polar": false, "nearest_neighbours_Å": {"Mg–Pt": 2.76, "Pt–Pt": 2.76, "Pt–Bi": 2.8}, "neighbours": {"Mg1 and Mg2": "12 Pt at 2.76 to 2.80 Å [cuboctahedron]", "Pt1 and Pt3": "8 Pt at 2.76 to 2.78 Å and 4 Mg at 2.80 Å [cuboctahedron]", "Pt2": "4 Bi at 2.80 Å and 8 Pt at 2.96 Å [cuboctahedron]", "Pt4": "4 Mg (2 at 2.76 and 2 at 2.77 Å) and 8 Pt (2 at 2.77, 2 at 2.78 and 4 at 2.80 Å) [cuboctahedron]", "Pt5": "8 Pt (2 at 2.76, 4 at 2.80 and 2 at 2.96 Å), 2 Mg at 2.78 Å and 2 Bi at 2.96 Å [cuboctahedron]", "Bi": "12 Pt (4 at 2.80 and 8 at 2.96 Å) [cuboctahedron]"}, "shortest_distances_of_other_pairs_Å": {"Mg–Mg": 3.86, "Bi–Bi": 3.96}, "lowest_mixture_of_other_formulas": [{"formula": "MgPt3", "space_group": "Pm-3m", "share_of_atoms": 0.625, "formation_energy_eV_per_atom": -0.625, "structure_is_from": "the Materials Project"}, {"formula": "MgPt7", "space_group": "Fm-3m", "share_of_atoms": 0.25, "formation_energy_eV_per_atom": -0.348, "structure_is_from": "the Materials Project"}, {"formula": "PtBi", "space_group": "P6_3/mmc", "share_of_atoms": 0.125, "formation_energy_eV_per_atom": -0.277, "structure_is_from": "the Materials Project"}], "energy_above_that_mixture_meV_per_atom": 24}, "structure": {"cell": {"a": 3.963, "c": 16.047}, "sites": [["Mg", "1a", 0, 0, 0], ["Mg", "2g", 0, 0, 0.2408], ["Pt", "1c", 0.5, 0.5, 0], ["Pt", "1d", 0.5, 0.5, 0.5], ["Pt", "2h", 0.5, 0.5, 0.2427], ["Pt", "4i", 0, 0.5, 0.121], ["Pt", "4i", 0, 0.5, 0.3627], ["Bi", "1b", 0, 0, 0.5]], "relaxed_in": "r²SCAN", "before_relaxation": {"source": "a calculated one from the Alexandria database", "space_group": "P4/mmm", "cell": {"a": 3.999, "c": 16.162}, "sites": [["Mg", "1a", 0, 0, 0], ["Mg", "2g", 0, 0, 0.2408], ["Pt", "1c", 0.5, 0.5, 0], ["Pt", "1d", 0.5, 0.5, 0.5], ["Pt", "2h", 0.5, 0.5, 0.2428], ["Pt", "4i", 0, 0.5, 0.121], ["Pt", "4i", 0, 0.5, 0.3628], ["Bi", "1b", 0, 0, 0.5]]}}, "notes_on_the_results": {"notes": ["The relaxed crystal is itself among the listed phases, one from Alexandria.", "No lower state came from starting with parallel or opposed spins."]}, "run_times": {"relaxation_and_ground_state": ["The learned potential PET-MAD, first guess at the structure, which DFT may not use (16 atoms): 12 s on 4 vCPUs (Intel Xeon).", "r²SCAN single point, 3 runs (16 atoms): from 11 s (32 k-points, spin-polarised) to 14 s (196 k-points, light settings) on 4 vCPUs (AMD EPYC), summing to 39 s.", "r²SCAN single point, 10 runs: from 9 s (16 atoms, 243 k-points, spin-polarised, light settings) to 24 s (32 atoms, 98 k-points, spin-polarised, light settings) on 16 vCPUs, summing to 2.7 min.", "r²SCAN relaxation, 2 runs (16 atoms): 15 s (196 k-points, 5 steps) and 33 s (864 k-points, 4 steps) on 16 vCPUs.", "r²SCAN single point with band energies (16 atoms, 196 k-points, bands at 111 k-points): 16 s on 16 vCPUs (Intel Xeon).", "r²SCAN single point with density of states (16 atoms, 98 k-points, 784-point k-mesh for the density of states): 12 s on 16 vCPUs (AMD EPYC).", "r²SCAN+SOC single point with density of states (16 atoms, 98 k-points, 784-point k-mesh for the density of states): 47 s on 16 vCPUs (Intel Xeon).", "Together these used 79 vCPU-minutes."]}}